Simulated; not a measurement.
{"formula": "TiTaNi", "space_group": "Fmmm", "property": "electric field gradients and quadrupole couplings", "method": {"name": "r²SCAN", "program": "our DFT code", "known_error": "In our tests on 74 crystals, none a known magnet or with a U, 83 quadrupole couplings lay typically 10% from the measured ones, but small ones can be far off, and in four salts with nearly degenerate d orbitals Fe's Mössbauer splittings were mostly 1.6 to 3 times too large."}, "notes": ["The gradients are for atoms at rest. Vzz is the tensor's principal value of largest size. A coupling is the size of eQVzz/h, for the isotope's tabulated quadrupole moment Q (Stone, IAEA, INDC(NDS)-0833, 2021).", "Spin–orbit coupling is left out, which can move the gradients at and beside Ta. In our tests it moved some heavy elements' by next to nothing, and Bi's in Bi₂Se₃ by over half.", "The gradient at Ni is less sure than the known error says. In our repeats of gradients over 0.3 × 10²¹ V/m² that passed our other checks, our DFT code's and VASP's sizes differed by over a quarter at 17 of 48 sites of Ni and 12 of 44 of Ir, against 4% of all others.", "The gradients are those of the magnetic state, whose order, uneven filling of the orbitals or slight distortion can give a site a gradient or an asymmetry that the structure's symmetry forbids. Where it makes a site's atoms differ, the largest is given. An NQR line leaves out the hyperfine field of that order, which would split it."], "caution": "Some of these results are doubtful; see the notes after them.", "structure": {"cell": {"a": 4.864, "b": 8.408, "c": 8.821}, "sites": [["Ti", "8i", 0, 0, 0.1571], ["Ta", "8h", 0, 0.3393, 0], ["Ni", "8f", 0.25, 0.25, 0.25]], "relaxed_in": "r²SCAN", "starting_structure": "a calculated one from the Alexandria database"}, "values": {"sites": {"Ti": {"Vzz_1e21_V_per_m2": 2.07, "asymmetry": 0.58, "Vzz_axis": "along c (towards a neighbouring Ti)", "isotope": "49Ti", "quadrupole_coupling_size_MHz": 12.4, "highest_NQR_line_MHz": 2.56}, "Ta": {"Vzz_1e21_V_per_m2": 16.8, "asymmetry": 0.77, "isotope": "181Ta", "quadrupole_coupling_size_MHz": 1291, "highest_NQR_line_MHz": 259}, "Ni": {"Vzz_1e21_V_per_m2": -2.9, "asymmetry": 0.3, "isotope": "61Ni", "quadrupole_coupling_size_MHz": 11.3, "highest_NQR_line_MHz": 5.76}}}, "ground_state": {"method": "r²SCAN", "program": "our DFT code", "energy_above_hull_meV_per_atom": 7, "magnetic_order": "ferromagnetic", "kind_of_order_is_decided_in_this_method": false}, "notes_on_the_results": {"notes": ["At Ta and Ni, a coarser mesh of k-points may change the gradient by up to a quarter, or by 0.04 × 10²¹ V/m² where it is small.", "The remaining notes are on the crystal's structure and ground state.", "DFT often gives a metal weak moments that the real one lacks, so this one's may not be real."]}, "run_times": {"this_property": ["Our DFT code, r²SCAN single point with electric field gradients, 2 runs (6 atoms, spin-polarised): 66 s (13×13×13 k-mesh) and 1.7 min (17×17×17 k-mesh) on 16 vCPUs (AMD EPYC)."]}}